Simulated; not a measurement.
{"formula": "Tl2Pb(SeO4)2", "space_group": "R-3m", "property": "electric field gradients and quadrupole couplings", "method": {"name": "r²SCAN+rVV10", "program": "dft", "known_error": "In our tests on 74 crystals, 83 quadrupole couplings of various elements lay typically 10% from the measured ones, and within 25% four times in five, though small ones can be far off."}, "notes": ["The gradients are for atoms at rest. Vzz is the tensor's principal value of largest size. A coupling is the size of eQVzz/h, for the isotope's tabulated quadrupole moment Q (Stone, IAEA, INDC(NDS)-0833, 2021). A site's number counts its element's sites in the structure's order.", "Spin–orbit coupling is left out, which can move the gradients at and beside Tl and Pb. In our tests it moved some heavy elements' by next to nothing, and Bi's in Bi₂Se₃ by over half.", "We haven't compared a gradient at Tl and Pb with measurement, so the known error doesn't cover it.", "The remaining notes are on the crystal's structure and ground state.", "The gap in r²SCAN+rVV10 is typically 20 to 30% too narrow, by our tests.", "With spin–orbit coupling a gap in r²SCAN+rVV10 is usually too narrow, so it needn't be nearer the real one than the gap without."], "structure": {"cell": {"a": 5.724, "c": 21.971}, "sites": [["Tl", "6c", 0, 0, 0.2002], ["Pb", "3a", 0, 0, 0], ["Se", "6c", 0, 0, 0.3965], ["O", "6c", 0, 0, 0.3218], ["O", "18h", 0.157, 0.843, 0.5779]], "relaxed_in": "r²SCAN+rVV10", "starting_structure": "a calculated one from the Materials Cloud three-dimensional crystals database, as copied in the data set Massive Atomic Diversity"}, "values": {"sites": {"Tl": {"Vzz_1e21_V_per_m2": -2.18, "asymmetry": 0.0}, "Pb": {"Vzz_1e21_V_per_m2": -15.1, "asymmetry": 0.0}, "Se": {"Vzz_1e21_V_per_m2": -0.73, "asymmetry": 0.0}, "O1": {"Vzz_1e21_V_per_m2": 17.2, "asymmetry": 0.0, "Vzz_axis": "along c (towards a neighbouring Se)", "isotope": "17O", "quadrupole_coupling_size_MHz": 10.7, "highest_NQR_line_MHz": 3.2}, "O2": {"Vzz_1e21_V_per_m2": 16.4, "asymmetry": 0.1, "Vzz_axis": "towards a neighbouring Se", "isotope": "17O", "quadrupole_coupling_size_MHz": 10.2, "highest_NQR_line_MHz": 3.04}}}, "ground_state": {"method": "r²SCAN+rVV10", "program": "dft", "energy_above_hull_meV_per_atom": 0, "magnetic_order": "none"}, "notes_on_the_results": {"notes": ["By Löwdin's projections, O1's p orbital along the axis of Vzz holds 1.36 electrons, and the two across it 1.81 each on average; O2's p orbital along the axis of Vzz holds 1.36 electrons, and the two across it 1.78 each on average. These counts move charge from anions to cations, so they compare only between sites with like neighbours, and to about 0.03 electron. In our tests such counts followed large changes of a gradient, but not always those of about 10%."]}, "run_times": {"this_property": ["r²SCAN+rVV10 single point with electric field gradients (13 atoms, 196 k-points): 12 s on 4 vCPUs (AMD EPYC).", "r²SCAN+rVV10 single point (13 atoms, 196 k-points): 17 s on 4 vCPUs (AMD EPYC).", "Together these used 1.9 vCPU-minutes."]}}